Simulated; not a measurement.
{"formula": "Rb3NpO4(OH)2·3H2O", "space_group": "C2/c", "property": "relaxed structure and formation energy", "method": {"name": "r²SCAN", "program": "dft", "known_error": "On compounds of Pa to Cm in our tests, with or without rVV10, it missed over 50 measured formation enthalpies by 0.07 to 0.08 eV per atom and 147 volumes by 2.2% on average."}, "notes": ["The values with spin–orbit coupling rest on a further run, with no atom moved. All the others leave it out. With Pa to Cm we haven't tested the coupling's effect on the formation energy, which can differ much between functionals.", "The hull is built from a list of measured and predicted phases of these elements, in the same method. Most of those were relaxed by a learned potential and then loosely by DFT, which in a few left the potential's cell as it was.", "In our tests the cohesive energies of Th to Cm missed by up to 1 eV per atom.", "The formation energy leaves out zero-point energy, which matters with so much hydrogen.", "A label such as Rb1 counts that element's sites, in the structure's order.", "The formation energy is relative to bcc Rb, α-Np, O₂ molecules and H₂ molecules.", "Our list of phases has no other structure of this formula, so none was compared.", "Neptunium has no stable isotope, so this crystal is radioactive.", "Where empty 5f levels set the gap, that in r²SCAN can be far narrower than a hybrid functional's, and we haven't tested it against measurement.", "With spin–orbit coupling a gap in r²SCAN is usually too narrow, so it needn't be nearer the real one than the gap without."], "structure": {"cell": {"a": 12.204, "b": 11.001, "c": 7.824, "beta": 92.11}, "sites": [["Rb", "4e", 0, 0.0612, 0.25], ["Rb", "8f", 0.2, 0.4081, 0.4575], ["Np", "4c", 0.25, 0.25, 0], ["O", "4e", 0, 0.5126, 0.25], ["O", "8f", 0.0744, 0.3458, 0.9959], ["O", "8f", 0.0766, 0.1764, 0.5715], ["O", "8f", 0.1872, 0.117, 0.876], ["O", "8f", 0.2211, 0.1745, 0.2079], ["H", "8f", 0.0179, 0.2388, 0.5568], ["H", "8f", 0.0299, 0.4313, 0.842], ["H", "8f", 0.0561, 0.3896, 0.0987], ["H", "8f", 0.1028, 0.1764, 0.6909]], "relaxed_in": "r²SCAN", "before_relaxation": {"source": "a calculated one from the Materials Project", "space_group": "C2/c", "cell": {"a": 12.446, "b": 11.228, "c": 7.939, "beta": 93.57}, "sites": [["Rb", "4e", 0, 0.0612, 0.25], ["Rb", "8f", 0.2027, 0.4101, 0.4604], ["Np", "4c", 0.25, 0.25, 0], ["O", "4e", 0, 0.5134, 0.25], ["O", "8f", 0.0746, 0.3405, 0.9898], ["O", "8f", 0.0774, 0.1753, 0.5697], ["O", "8f", 0.1902, 0.1172, 0.8716], ["O", "8f", 0.2208, 0.1738, 0.2052], ["H", "8f", 0.0183, 0.2369, 0.5574], ["H", "8f", 0.0304, 0.4295, 0.8412], ["H", "8f", 0.0576, 0.3836, 0.0927], ["H", "8f", 0.1064, 0.174, 0.6887]]}}, "values": {"formation_energy_eV_per_atom": -1.661, "energy_above_hull_meV_per_atom": 0, "cohesive_energy_eV_per_atom": 4.08, "band_gap_eV": 1.91, "gap_is_direct": true, "least_direct_gap_eV": 1.91, "density_g_per_cm3": 4.08, "volume_Å3_per_atom": 12.5, "magnetic_order": "none", "formation_energy_with_spin_orbit_eV_per_atom": -1.674, "band_gap_with_spin_orbit_eV": 1.55, "least_direct_gap_with_spin_orbit_eV": 1.55, "dimensions_of_bonding": 3, "is_polar": false, "nearest_neighbours_Å": {"O–H": 0.97, "Np–O": 1.87, "Rb–O": 2.9}, "neighbours": {"Rb1": "8 O at 2.94 to 3.14 Å", "Rb2": "11 O at 2.90 to 3.52 Å [1 more O at 3.93 Å]", "Np": "6 O (2 at 1.87, 2 at 1.90 and 2 at 2.39 Å) [NpO₆ octahedron, uneven bonds]", "O1": "2 H at 1.01 Å (104° apart) and 4 Rb (2 at 3.10 and 2 at 3.52 Å, the nearest two 136° apart)", "O2": "1 H at 0.97 Å, 1 Np at 2.39 Å and 2 Rb at 3.13 and 3.45 Å", "O3": "2 H at 0.98 and 1.00 Å (109° apart) and 4 Rb at 2.90 to 3.12 Å", "O4": "1 H at 1.86 Å (bonded to another atom), 1 Np at 1.90 Å and 3 Rb (1 at 2.96, 1 at 3.01 and 1 at 3.14 Å)", "O5": "1 Np at 1.87 Å and 4 Rb at 2.90 to 3.36 Å", "H1 and H2": "1 O at 1.00 to 1.01 Å, facing 1 O at 1.61 to 1.67 Å (O–H···O 172 to 177°)", "H3 and H4": "1 O at 0.97 to 0.98 Å, facing 1 O at 1.86 to 1.94 Å (O–H···O 154 to 162°)"}, "shortest_distances_of_other_pairs_Å": {"Rb–Rb": 3.74, "Rb–Np": 3.82}, "lowest_mixture_of_other_formulas": [{"formula": "Rb3NpO4(OH)2·H2O", "space_group": "P2_1/c", "share_of_atoms": 0.714, "formation_energy_eV_per_atom": -1.896, "structure_is_from": "the Materials Project"}, {"formula": "H2O", "space_group": "Cmc2_1", "share_of_atoms": 0.286, "formation_energy_eV_per_atom": -1.045, "structure_is_from": "the Materials Project"}], "energy_above_that_mixture_meV_per_atom": -8}, "notes_on_the_results": {"notes": ["DFT reaches this structure both by itself and after a learned potential has taken the relaxation's first steps. No distortion of lower symmetry was looked for, except any that an order of spins or orbitals brings, so the crystal may be unstable against one.", "The relaxed crystal is itself among the listed phases, one from the Materials Project, and the Materials Project or the COD lists a sample in its space group.", "No moments survive from a start with parallel spins.", "The band gap is direct, at the zone-boundary point k = (0.5, 0.5, −0.5). The conduction bands are as low at the zone-boundary point k = (1, 0, 0), to within 0.01 eV. Here k is in the reciprocal axes of the conventional cell."]}, "run_times": {"relaxation_and_ground_state": ["The learned potential PET-OMat, first guess at the structure, which DFT may not use (42 atoms): 10 s on 4 vCPUs (AMD EPYC).", "r²SCAN single point, 5 runs (42 atoms): from 19 s (80 k-points) to 2.0 min (16 k-points, spin-polarised) on 16 vCPUs (AMD EPYC), summing to 5.1 min.", "r²SCAN single point (42 atoms, 18 k-points): 27 s on 4 vCPUs (AMD EPYC).", "r²SCAN relaxation, 2 runs (42 atoms): 49 s (18 k-points, 6 steps) and 2.2 min (24 k-points, 16 steps) on 16 vCPUs (AMD EPYC).", "r²SCAN single point with band energies, 2 runs (42 atoms, 16 k-points): 15 s (bands at 13 k-points) and 23 s (bands at 55 k-points) on 16 vCPUs (AMD EPYC).", "r²SCAN+SOC single point with band energies, 2 runs (42 atoms, 18 k-points): 98 s (bands at 9 k-points) and 29 min (with a search for the band edges over many further k-points) on 16 vCPUs (AMD EPYC).", "Together these used 10 vCPU-hours."]}}